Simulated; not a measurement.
{"formula": "Ca3WO6", "space_group": "P2_1/c", "property": "Seebeck coefficient against doping and temperature", "of": {"carriers": "holes"}, "method": {"name": "Boltzmann equation at a constant relaxation time, on r²SCAN's bands with spin–orbit coupling", "program": "The DFT code and BoltzTraP2 26.3.1", "known_error": "In our only tests with gaps over 1 eV in r²SCAN, on three oxides and TiCoSb, whose gaps reach 2.2 eV, it fell short of all 14 measured coefficients, typically by a third."}, "notes": ["BoltzTraP2 interpolated the bands from 179 k-points that symmetry leaves distinct, and misses further points near the edges by about 1 meV.", "Each mass is that of one parabolic band with as many holes and the same conductivity or Seebeck coefficient.", "The values without an axis are for grains of all orientations side by side. In so low a symmetry the axes are the conductivity's principal ones, which are found anew at each doping and temperature.", "While one sign of carrier conducts, the coefficient depends on how the relaxation time changes with energy, and not on its length. The second set of values has scattering in proportion to the density of states, which in doped crystals missed measurements by more, nearly always falling short, and sometimes had the wrong sign.", "Doping only moves the Fermi level in the static crystal's bands, which is crude at 10²¹ per cm³. Phonon drag and polarons are left out, and whether the crystal can be so doped or so heated isn't calculated.", "The remaining notes are on the crystal's structure and ground state.", "A real form can lie above another if it is made at high pressure or temperature. DFT can also misrank two forms, as r²SCAN puts rutile above anatase, and hcp Co above bcc.", "In a wide-gap oxide of Ti, V, Nb, Ta, Mo or W, the gap in r²SCAN is typically 0 to 15% below the measured edge of absorption, by our tests."], "caution": "Some of these results are doubtful; see the notes after them.", "values": {"net_doping_per_cm3": [1e+18, 1e+19, 1e+20, 1e+21], "seebeck_coefficient_microvolt_per_K": {"300 K": [780, 581, 384, 191], "600 K": [831, 632, 434, 235], "900 K": [857, 659, 461, 261]}, "seebeck_coefficient_with_scattering_by_density_of_states_microvolt_per_K": {"300 K": [710, 512, 318, 147], "600 K": [808, 609, 412, 219], "900 K": [845, 647, 449, 252]}, "seebeck_coefficient_by_axis_microvolt_per_K": {"best conducting": {"300 K": [769, 571, 373, 181], "600 K": [822, 623, 425, 226], "900 K": [846, 647, 449, 249]}, "second": {"300 K": [808, 609, 411, 212], "600 K": [842, 644, 445, 245], "900 K": [868, 670, 471, 272]}, "third": {"300 K": [786, 588, 390, 201], "600 K": [846, 647, 449, 251], "900 K": [878, 680, 482, 283]}}, "conductivity_over_relaxation_time_1e18_per_ohm_m_s": {"300 K": [0.0047, 0.047, 0.47, 4.4], "600 K": [0.0034, 0.034, 0.34, 3.2], "900 K": [0.0026, 0.026, 0.26, 2.5]}, "conductivity_over_relaxation_time_by_axis_1e18_per_ohm_m_s": {"best conducting": {"300 K": [0.009, 0.09, 0.89, 8.1], "600 K": [0.006, 0.06, 0.6, 5.6], "900 K": [0.0044, 0.044, 0.44, 4.2]}, "second": {"300 K": [0.0031, 0.031, 0.31, 3.1], "600 K": [0.0026, 0.026, 0.26, 2.5], "900 K": [0.0021, 0.021, 0.21, 2.0]}, "third": {"300 K": [0.0021, 0.021, 0.21, 2.0], "600 K": [0.0017, 0.017, 0.16, 1.6], "900 K": [0.0014, 0.014, 0.14, 1.3]}}, "fermi_level_below_the_valence_band_top_eV": {"300 K": [-0.17, -0.11, -0.05, 0.02], "600 K": [-0.4, -0.28, -0.16, -0.03], "900 K": [-0.64, -0.47, -0.29, -0.1]}, "conductivity_mass_in_electron_masses": {"300 K": [6.0, 6.0, 6.0, 6.4], "600 K": [8.2, 8.2, 8.3, 8.7], "900 K": [11, 11, 11, 11]}, "seebeck_mass_in_electron_masses": {"300 K": [9.2, 9.2, 9.2, 8.9], "600 K": [6.8, 6.8, 6.8, 6.4], "900 K": [5.6, 5.6, 5.6, 5.3]}, "highest_power_factor_over_relaxation_time_1e10_W_per_m_K2_s": {"300 K": 16, "600 K": 18, "900 K": 17}, "doping_at_that_power_factor_per_cm3": {"300 K": 1e+21, "600 K": 1e+21, "900 K": 1e+21}, "seebeck_coefficient_at_that_power_factor_microvolt_per_K": {"300 K": 191, "600 K": 235, "900 K": 261}, "gap_of_these_bands_eV": 3.56}, "structure": {"cell": {"a": 5.527, "b": 5.814, "c": 9.692, "beta": 124.47}, "sites": [["Ca", "2a", 0, 0, 0], ["Ca", "4e", 0.2265, 0.0585, 0.7431], ["W", "2d", 0.5, 0, 0.5], ["O", "4e", 0.1658, 0.1754, 0.4497], ["O", "4e", 0.2609, 0.7251, 0.4279], ["O", "4e", 0.3911, 0.0546, 0.2753]], "relaxed_in": "r²SCAN", "starting_structure": "a measured one from the Crystallography Open Database"}, "ground_state": {"method": "r²SCAN", "program": "dft", "energy_above_hull_meV_per_atom": 8, "magnetic_order": "none"}, "notes_on_the_results": {"notes": ["The holes are so heavy that they may hop rather than move in bands, which the calculation assumes.", "The bands have a gap of 3.56 eV, against a gap of 3.63 eV without spin–orbit coupling.", "Within 0.3 eV of their top, the valence bands have maxima at the zone-boundary point k = (0.5, 0, 0) (one valley), at the zone-boundary point k = (0, 0.5, 0.5) (one valley, 0.04 eV lower), at the zone-boundary point k = (0.5, 0, 0) (one valley, 0.21 eV lower), at the zone-boundary point k = (0, 0.5, 0) (one valley, 0.27 eV lower) and further off at other points. Here k is in the reciprocal axes of the conventional cell. Valleys with a barrier of under 15 meV between them count as one.", "The highest power factor is sought among the dopings of 10¹⁷ to 10²¹ per cm³ that give the coefficient the carriers' own sign, and leave the Fermi level within 0.5 eV of the gap. At 300, 600 and 900 K it is still rising at one of those limits.", "The remaining notes are on the crystal's structure and ground state.", "The crystal lies 8 meV per atom above another structure of this formula, one from the Materials Project in space group R-3."]}, "run_times": {"this_property": ["r²SCAN+SOC single point with band energies, 2 runs (20 atoms, 36 k-points): 1.9 min (bands at 48 k-points) and 2.7 min (bands at 171 k-points) on 16 vCPUs (AMD EPYC).", "BoltzTraP2, band interpolation and Boltzmann transport (20 atoms, 22 bands, 179 irreducible k-points): 7 s on 4 vCPUs (AMD EPYC).", "BoltzTraP2, band interpolation and search for valleys (20 atoms, 22 bands, 179 irreducible k-points): 2 s on 4 vCPUs (AMD EPYC).", "Together these used 74 vCPU-minutes."]}}